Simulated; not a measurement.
{"formula": "Sb2Si3O9", "space_group": "P6_3/m", "property": "infrared spectrum", "method": {"name": "r²SCAN+rVV10, from the harmonic vibrations at Γ and the Born charges, with the response to a field in r²SCAN", "program": "dft", "known_error": "In our tests of r²SCAN on 200 measured infrared and Raman lines of 41 crystals, half of the frequencies were within 1.6% and nine in ten within 7%, soft ones worst, but no intensity was compared with a measurement."}, "notes": ["By symmetry, the optical modes are 8Ag + 6E1g + 8E2g, seen in Raman spectra alone; 5Au + 7E1u, seen in infrared spectra alone; and 6Bg + 8Bu + 6E2u, seen in neither.", "Only a few kinds of bond are examined in naming a mode's motion, so it may also stretch others.", "The lines are at their harmonic, transverse frequencies. Stability away from Γ wasn't calculated. Intensities are areas, averaged over directions and for a mole of the formula as it's written. A relative one has the largest as 100, and is null where symmetry forbids the line. Brackets give the direction of the field that is absorbed. Only the main shares of the kinetic energy are given.", "The values leave out spin–orbit coupling.", "The remaining notes are on the crystal's structure and ground state.", "The gap in r²SCAN+rVV10 is typically 20 to 30% too narrow, by our tests."], "caution": "Some of these results are doubtful; see the notes after them.", "values": {"infrared_active_lines": 12, "strongest_line_cm-1": 989, "its_intensity_km_per_mol": 3135, "total_intensity_km_per_mol": 12563, "highest_polar_longitudinal_frequency_cm-1": 1126, "lines": [{"frequency_cm-1": 82, "symmetry": "E2u", "relative_intensity": null, "raman_active": false, "kinetic_energy": "Sb 58%, O 36%"}, {"frequency_cm-1": 84, "symmetry": "Bg", "relative_intensity": null, "raman_active": false, "kinetic_energy": "Sb 62%, O 23%, Si 15%"}, {"frequency_cm-1": 88, "symmetry": "E2g", "relative_intensity": null, "raman_active": true, "kinetic_energy": "Sb 53%, O 30%, Si 17%"}, {"frequency_cm-1": 98, "symmetry": "E1g", "relative_intensity": null, "raman_active": true, "kinetic_energy": "O 78%, Sb 16%", "motion": "turns Si₃O₉ groups"}, {"frequency_cm-1": 124, "symmetry": "E1g", "relative_intensity": null, "raman_active": true, "kinetic_energy": "Sb 67%, O 25%"}, {"frequency_cm-1": 133, "symmetry": "E2u", "relative_intensity": null, "raman_active": false, "kinetic_energy": "O 59%, Sb 31%"}, {"frequency_cm-1": 146, "symmetry": "Au (∥ c)", "relative_intensity": 0, "raman_active": false, "kinetic_energy": "O 92%", "motion": "bends Si₃O₉ groups"}, {"frequency_cm-1": 157, "symmetry": "Ag", "relative_intensity": null, "raman_active": true, "kinetic_energy": "Sb 64%, O 22%"}, {"frequency_cm-1": 162, "symmetry": "Bu", "relative_intensity": null, "raman_active": false, "kinetic_energy": "Sb 47%, O 38%, Si 15%"}, {"frequency_cm-1": 166, "symmetry": "Bg", "relative_intensity": null, "raman_active": false, "kinetic_energy": "O 97%", "motion": "bends Si₃O₉ groups"}, {"frequency_cm-1": 196, "symmetry": "E1u (⊥ c)", "relative_intensity": 21, "raman_active": false, "kinetic_energy": "O 40%, Sb 39%, Si 21%"}, {"frequency_cm-1": 203, "symmetry": "E2u", "relative_intensity": null, "raman_active": false, "kinetic_energy": "O 95%", "motion": "bends Si₃O₉ groups"}, {"frequency_cm-1": 205, "symmetry": "E2g", "relative_intensity": null, "raman_active": true, "kinetic_energy": "O 43%, Sb 32%, Si 25%"}, {"frequency_cm-1": 216, "symmetry": "E1g", "relative_intensity": null, "raman_active": true, "kinetic_energy": "O 90%", "motion": "bends Si₃O₉ groups"}, {"frequency_cm-1": 227, "symmetry": "Ag", "relative_intensity": null, "raman_active": true, "kinetic_energy": "O 48%, Sb 31%, Si 21%"}, {"frequency_cm-1": 248, "symmetry": "Bu", "relative_intensity": null, "raman_active": false, "kinetic_energy": "Sb 47%, O 30%, Si 23%"}, {"frequency_cm-1": 258, "symmetry": "Au (∥ c)", "relative_intensity": 14, "raman_active": false, "kinetic_energy": "O 62%, Sb 34%"}, {"frequency_cm-1": 275, "symmetry": "Bg", "relative_intensity": null, "raman_active": false, "kinetic_energy": "O 53%, Sb 32%, Si 15%", "motion": "shifts Si₃O₉ groups"}, {"frequency_cm-1": 290, "symmetry": "E2g", "relative_intensity": null, "raman_active": true, "kinetic_energy": "O 85%", "motion": "bends Si₃O₉ groups"}, {"frequency_cm-1": 292, "symmetry": "E1u (⊥ c)", "relative_intensity": 12, "raman_active": false, "kinetic_energy": "O 84%", "motion": "bends Si₃O₉ groups"}, {"frequency_cm-1": 318, "symmetry": "Bu", "relative_intensity": null, "raman_active": false, "kinetic_energy": "O 74%, Si 25%", "motion": "bends Si₃O₉ groups"}, {"frequency_cm-1": 336, "symmetry": "Ag", "relative_intensity": null, "raman_active": true, "kinetic_energy": "O 73%, Si 26%", "motion": "bends Si₃O₉ groups"}, {"frequency_cm-1": 345, "symmetry": "E2u", "relative_intensity": null, "raman_active": false, "kinetic_energy": "O 92%", "motion": "bends Si₃O₉ groups"}, {"frequency_cm-1": 360, "symmetry": "Bg", "relative_intensity": null, "raman_active": false, "kinetic_energy": "O 98%", "motion": "bends Si₃O₉ groups"}, {"frequency_cm-1": 369, "symmetry": "E1g", "relative_intensity": null, "raman_active": true, "kinetic_energy": "O 89%", "motion": "bends Si₃O₉ groups"}, {"frequency_cm-1": 374, "symmetry": "E1u (⊥ c)", "relative_intensity": 14, "raman_active": false, "kinetic_energy": "O 92%", "motion": "bends Si₃O₉ groups"}, {"frequency_cm-1": 377, "symmetry": "E2g", "relative_intensity": null, "raman_active": true, "kinetic_energy": "O 81%, Si 18%", "motion": "bends Si₃O₉ groups"}, {"frequency_cm-1": 380, "symmetry": "Au (∥ c)", "relative_intensity": 2, "raman_active": false, "kinetic_energy": "O 98%", "motion": "bends Si₃O₉ groups"}, {"frequency_cm-1": 432, "symmetry": "E1u (⊥ c)", "relative_intensity": 24, "raman_active": false, "kinetic_energy": "O 57%, Si 38%", "motion": "bends Si₃O₉ groups"}, {"frequency_cm-1": 446, "symmetry": "E2g", "relative_intensity": null, "raman_active": true, "kinetic_energy": "O 65%, Si 27%", "motion": "bends Si₃O₉ groups"}, {"frequency_cm-1": 468, "symmetry": "Ag", "relative_intensity": null, "raman_active": true, "kinetic_energy": "O 77%, Si 23%", "motion": "bends Si₃O₉ groups"}, {"frequency_cm-1": 487, "symmetry": "Bu", "relative_intensity": null, "raman_active": false, "kinetic_energy": "O 79%, Si 21%", "motion": "bends Si₃O₉ groups"}, {"frequency_cm-1": 518, "symmetry": "E2u", "relative_intensity": null, "raman_active": false, "kinetic_energy": "O 56%, Si 39%", "motion": "bends Si₃O₉ groups"}, {"frequency_cm-1": 519, "symmetry": "E1g", "relative_intensity": null, "raman_active": true, "kinetic_energy": "O 53%, Si 39%", "motion": "bends Si₃O₉ groups"}, {"frequency_cm-1": 563, "symmetry": "Ag", "relative_intensity": null, "raman_active": true, "kinetic_energy": "O 84%, Si 15%", "motion": "bends Si₃O₉ groups"}, {"frequency_cm-1": 568, "symmetry": "Au (∥ c)", "relative_intensity": 5, "raman_active": false, "kinetic_energy": "O 51%, Si 41%", "motion": "bends Si₃O₉ groups"}, {"frequency_cm-1": 570, "symmetry": "Bu", "relative_intensity": null, "raman_active": false, "kinetic_energy": "O 87%", "motion": "bends Si₃O₉ groups"}, {"frequency_cm-1": 571, "symmetry": "Bg", "relative_intensity": null, "raman_active": false, "kinetic_energy": "O 67%, Si 29%", "motion": "bends Si₃O₉ groups"}, {"frequency_cm-1": 654, "symmetry": "Ag", "relative_intensity": null, "raman_active": true, "kinetic_energy": "Si 51%, O 47%", "motion": "stretches Si–O symmetrically"}, {"frequency_cm-1": 661, "symmetry": "Bu", "relative_intensity": null, "raman_active": false, "kinetic_energy": "Si 56%, O 40%", "motion": "stretches Si–O symmetrically"}, {"frequency_cm-1": 749, "symmetry": "E1u (⊥ c)", "relative_intensity": 56, "raman_active": false, "kinetic_energy": "Si 59%, O 41%", "motion": "stretches Si–O"}, {"frequency_cm-1": 760, "symmetry": "E2g", "relative_intensity": null, "raman_active": true, "kinetic_energy": "Si 61%, O 38%", "motion": "stretches Si–O"}, {"frequency_cm-1": 934, "symmetry": "E1u (⊥ c)", "relative_intensity": 97, "raman_active": false, "kinetic_energy": "O 71%, Si 29%", "motion": "stretches Si–O symmetrically"}, {"frequency_cm-1": 942, "symmetry": "E2g", "relative_intensity": null, "raman_active": true, "kinetic_energy": "O 73%, Si 27%", "motion": "stretches Si–O symmetrically"}, {"frequency_cm-1": 945, "symmetry": "E2u", "relative_intensity": null, "raman_active": false, "kinetic_energy": "O 63%, Si 37%", "motion": "stretches Si–O antisymmetrically"}, {"frequency_cm-1": 956, "symmetry": "E1g", "relative_intensity": null, "raman_active": true, "kinetic_energy": "O 65%, Si 35%", "motion": "stretches Si–O antisymmetrically"}, {"frequency_cm-1": 989, "symmetry": "Au (∥ c)", "relative_intensity": 100, "raman_active": false, "kinetic_energy": "O 67%, Si 33%", "motion": "stretches Si–O antisymmetrically"}, {"frequency_cm-1": 996, "symmetry": "Ag", "relative_intensity": null, "raman_active": true, "kinetic_energy": "O 77%, Si 23%", "motion": "stretches Si–O antisymmetrically"}, {"frequency_cm-1": 997, "symmetry": "Bu", "relative_intensity": null, "raman_active": false, "kinetic_energy": "O 77%, Si 23%", "motion": "stretches Si–O antisymmetrically"}, {"frequency_cm-1": 1034, "symmetry": "Ag", "relative_intensity": null, "raman_active": true, "kinetic_energy": "O 72%, Si 28%", "motion": "stretches Si–O"}, {"frequency_cm-1": 1046, "symmetry": "E2g", "relative_intensity": null, "raman_active": true, "kinetic_energy": "O 85%", "motion": "stretches Si–O"}, {"frequency_cm-1": 1049, "symmetry": "E1u (⊥ c)", "relative_intensity": 56, "raman_active": false, "kinetic_energy": "O 84%, Si 15%", "motion": "stretches Si–O"}, {"frequency_cm-1": 1056, "symmetry": "Bu", "relative_intensity": null, "raman_active": false, "kinetic_energy": "O 74%, Si 26%", "motion": "stretches Si–O"}, {"frequency_cm-1": 1085, "symmetry": "Bg", "relative_intensity": null, "raman_active": false, "kinetic_energy": "O 61%, Si 39%", "motion": "stretches Si–O antisymmetrically"}]}, "structure": {"cell": {"a": 6.879, "c": 9.147}, "sites": [["Sb", "4f", "1/3", "2/3", 0.0188], ["Si", "6h", 0.2799, 0.0753, 0.25], ["O", "6h", 0.0656, 0.8189, 0.25], ["O", "12i", 0.0995, 0.678, 0.6038]], "relaxed_in": "r²SCAN+rVV10", "starting_structure": "a calculated one from the Materials Project"}, "ground_state": {"method": "r²SCAN+rVV10", "program": "dft", "energy_above_hull_meV_per_atom": 0, "magnetic_order": "none"}, "notes_on_the_results": {"notes": ["The second strongest line, at 934 cm⁻¹, is 97% as strong as the strongest, so a small error could make them change places.", "The Born charges, as means over directions and each element's atoms, are 3.74 for Sb, 3.52 for Si and −2.00 for O. A line's dipole needn't follow from the mean Born charges, since their principal values run from −3.28 to −1.06 for O."]}, "run_times": {"this_property": ["r²SCAN+rVV10 finite-difference Γ-point phonons with their ground state (28 atoms, 48 k-points): 1.7 min on 16 vCPUs (AMD EPYC).", "r²SCAN DFPT permittivity and Born charges with their ground state (28 atoms, 48 k-points, further k-points of its own for the field's response): 4 s on one H100 GPU.", "Together these used 28 vCPU-minutes and 4 s of an H100."]}}